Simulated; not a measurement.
{"formula": "Cs3PuO4(OH)2·H2O", "space_group": "P2_1/c", "property": "magnetic ground state among collinear orders", "method": {"name": "r²SCAN+U (U = 1 eV on Pu)", "program": "dft", "known_error": "Our tests don't give its error for the magnetic order of a compound of Np or Pu, and it can choose the wrong order, or give one to a crystal that really has none."}, "notes": ["The moments are spins alone, and a site's is that within a sphere whose radius is about 0.4 of its atom's shortest bond.", "A label such as O3 counts that element's sites, in the structure's order.", "The values with spin–orbit coupling rest on a further run, with no atom moved and the spins started along c. All the others leave it out. A small change in an actinide's spin doesn't show that the coupling matters little.", "The moments on plutonium are the spins alone, without the orbital moment, which opposes the spin and is usually as large or larger. The real moments on plutonium, and their order, may be quite different, or they may vanish.", "With spin–orbit coupling a gap in r²SCAN+U is usually too narrow, so it needn't be nearer the real one than the gap without."], "caution": "Some of these results are doubtful; see the notes after them.", "structure": {"cell": {"a": 6.737, "b": 11.73, "c": 14.089, "beta": 117.41}, "sites": [["Cs", "4e", 0.0218, 0.2203, 0.2474], ["Cs", "4e", 0.2573, 0.6226, 0.0547], ["Cs", "4e", 0.4579, 0.5399, 0.6293], ["Pu", "4e", 0.381, 0.2046, 0.5933], ["O", "4e", 0.0404, 0.018, 0.8639], ["O", "4e", 0.0723, 0.1693, 0.0087], ["O", "4e", 0.2134, 0.1148, 0.6399], ["O", "4e", 0.2767, 0.1179, 0.4674], ["O", "4e", 0.3144, 0.5762, 0.8213], ["O", "4e", 0.453, 0.7043, 0.453], ["O", "4e", 0.488, 0.2116, 0.2205], ["H", "4e", 0.0406, 0.1195, 0.0548], ["H", "4e", 0.0546, 0.0782, 0.9175], ["H", "4e", 0.0907, 0.5408, 0.7043], ["H", "4e", 0.3059, 0.5192, 0.8688]], "relaxed_in": "r²SCAN+U (U = 1 eV on Pu)", "starting_structure": "a calculated one from the Materials Project"}, "values": {"magnetic_order": "ferromagnetic", "kind_of_order_is_decided_in_this_method": false, "net_moment_μB_per_formula_unit": 1.0, "magnetisation_T": 0.047, "site_moments_μB": {"Pu": 0.99, "O3": -0.05, "O4": -0.05, "O6": -0.05, "O7": -0.05}, "with_spin_orbit": {"sizes_of_spin_moments_μB": {"Pu": 0.94}, "net_spin_moment_μB_per_formula_unit": 0.96}, "without_it_on_the_same_k_points": {"sizes_of_spin_moments_μB": {"Pu": 0.99}, "net_spin_moment_μB_per_formula_unit": 1.0}}, "ground_state": {"method": "r²SCAN+U", "program": "dft", "energy_above_hull_meV_per_atom": 0}, "notes_on_the_results": {"notes": ["The lowest orders that were compared lie within 1 meV per magnetic atom of each other, so in this method the crystal would order only below about 10 K, if at all, unless other pairs of spins couple more strongly.", "The magnetic order is undecided, since the lowest states are too close to rank with confidence. One of them has opposed spins and no net moment, and the values are for another.", "This is the lowest state found from 15 collinear starts. With the full k-points, and relaxed only where that promised a gain, the best other state, in which the share of Pu–Pu pairs that are opposed is all at 6.03 Å, all at 6.62 Å and none at 7.07 Å, lies within 0.1 meV per Pu of it.", "The electrons with a U may settle in several states, and this is the lowest that a search found in this cell.", "The ground state's band edges weren't searched for again with spin–orbit coupling, so its gap with that may be too wide."]}}